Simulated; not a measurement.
{"formula": "Mn2RhAu", "space_group": "Pmmm", "property": "relaxed structure and formation energy", "method": {"name": "r²SCAN", "program": "our DFT code", "known_error": "On magnetic metals in our tests, it missed measured formation enthalpies by 0.08 eV per atom and volumes by 2% on average. Its competing phases and elements may have used any of our builds. Put on one zero, their energies agreed within 0.13 meV per atom in nine of ten, but about one magnetic run in fifty ended in another state."}, "notes": ["A learned potential took the relaxation's first steps, and DFT finished it. No distortion of lower symmetry was looked for, except any that an order of spins or orbitals brings, so the crystal may be unstable against one.", "The values with spin–orbit coupling rest on a further run, with no atom moved and the spins started along c. All the others leave it out. In our tests on six compounds, our DFT code and VASP differed by 0.01 eV per atom on average in the coupling's effect on the formation energy.", "The hull is built from a list of measured and predicted phases of these elements, in the same method. Most of those were relaxed by a learned potential and then loosely by DFT, which in a few left the potential's cell as it was.", "In our tests the cohesive energies of 22 transition metals missed by 0.4 eV per atom on average, and a compound carries its elements' errors in proportion.", "The states at the Fermi level are averaged over about 0.1 eV.", "The formation energy is relative to antiferromagnetic δ-Mn (lower in r²SCAN than its usual form), fcc Rh and fcc Au.", "r²SCAN can give a metal moments that are too large, or that the real one lacks, and can choose the wrong order.", "r²SCAN's large moments on Mn made several metals' volumes over 5% too large in our tests."], "values": {"formation_energy_eV_per_atom": -0.435, "energy_above_hull_meV_per_atom": 0, "cohesive_energy_eV_per_atom": 4.26, "band_gap_eV": 0.0, "states_at_fermi_level_per_eV_per_atom": 0.13, "unenhanced_sommerfeld_coefficient_mJ_per_K2_per_mol_of_atoms": 0.29, "density_g_per_cm3": 11.39, "volume_Å3_per_atom": 14.94, "magnetic_order": "antiferromagnetic", "kind_of_order_is_decided_in_this_method": true, "net_moment_μB_per_formula_unit": 0.0, "formation_energy_with_spin_orbit_eV_per_atom": -0.447, "band_gap_with_spin_orbit_eV": 0.0, "states_at_fermi_level_with_spin_orbit_per_eV_per_atom": 0.13, "dimensions_of_bonding": 3, "is_polar": false, "nearest_neighbours_Å": {"Mn–Mn": 2.65, "Mn–Rh": 2.67, "Mn–Au": 2.77}, "neighbours": {"Mn": "4 Mn (1 at 2.65, 2 at 2.90 and 1 at 3.05 Å), 4 Rh at 2.67 Å and 4 Au at 2.77 Å [cuboctahedron]", "Rh": "8 Mn at 2.67 Å, 2 Au at 2.85 Å and 2 Rh at 2.90 Å [cuboctahedron]", "Au": "8 Mn at 2.77 Å, 2 Rh at 2.85 Å and 2 Au at 2.90 Å [cuboctahedron]"}, "lowest_mixture_of_other_formulas": [{"formula": "Mn4Rh3Au", "space_group": "I4/mmm", "share_of_atoms": 0.667, "formation_energy_eV_per_atom": -0.423, "structure_is_from": "our own calculations"}, {"formula": "MnAu", "space_group": "P4/mmm", "share_of_atoms": 0.333, "formation_energy_eV_per_atom": -0.345, "structure_is_from": "the Materials Project"}], "energy_above_that_mixture_meV_per_atom": -37}, "structure": {"cell": {"a": 2.895, "b": 3.619, "c": 5.702}, "sites": [["Mn", "2q", 0, 0, 0.2327], ["Rh", "1f", 0.5, 0.5, 0], ["Au", "1h", 0.5, 0.5, 0.5]], "relaxed_in": "r²SCAN", "before_relaxation": {"source": "a calculated one from the Alexandria database", "space_group": "P4/mmm", "cell": {"a": 3.096, "c": 6.462}, "sites": [["Mn", "2g", 0, 0, 0.2329], ["Rh", "1c", 0.5, 0.5, 0], ["Au", "1d", 0.5, 0.5, 0.5]]}}, "notes_on_the_results": {"notes": ["The crystal's relaxation began in space group P4/mmm with 4 atoms in the primitive cell, and didn't keep that symmetry.", "Another structure of this formula, one from our own calculations in space group I4/mmm, lies 3 meV per atom below the crystal, which counts as a tie, and has nearly the same volume.", "Its electrons could fill whole bands, but these overlap the next by at least 1.46 eV."]}, "run_times": {"relaxation_and_ground_state": ["The learned potential PET-OMat, first guess at the structure, which DFT may not use (4 atoms): 7 s on 4 vCPUs (AMD EPYC).", "Our DFT code, r²SCAN single point, 37 runs (spin-polarised): from 6 s (4 atoms, 150 k-points) to 43 s (8 atoms, 392 k-points, light settings) on 4 vCPUs (Intel Xeon), summing to 13 min.", "Our DFT code, r²SCAN single point, 2 runs (8 atoms, 720 k-points, spin-polarised): 11 to 15 s each on 16 vCPUs.", "Our DFT code, r²SCAN relaxation, 3 runs (4 atoms, spin-polarised): from 25 s (576 k-points, 5 steps) to 39 s (640 k-points, 6 steps) on 4 vCPUs (Intel Xeon), summing to 90 s.", "Our DFT code, r²SCAN relaxation, 11 runs (spin-polarised): from 9 s (8 atoms, 324 k-points, 6 steps) to 35 s (8 atoms, 720 k-points, 4 steps) on 16 vCPUs, summing to 2.8 min.", "Our DFT code, r²SCAN single point with band energies (8 atoms, 720 k-points, bands at 307 k-points, spin-polarised): 11 s on 16 vCPUs (AMD EPYC).", "Our DFT code, r²SCAN single point with density of states (8 atoms, 200 k-points, 1,600-point k-mesh for the density of states, spin-polarised): 11 s on 16 vCPUs (AMD EPYC).", "Our DFT code, r²SCAN+SOC single point with density of states (8 atoms, 200 k-points, 1,600-point k-mesh for the density of states): 25 s on 16 vCPUs (AMD EPYC).", "Together these used 2.0 vCPU-hours."]}}